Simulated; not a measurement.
{"formula": "Ta3GeC", "space_group": "Cmcm", "property": "orbital make-up of the electronic states", "method": {"name": "r²SCAN, with Löwdin's projections of the states", "program": "our DFT code", "known_error": "In our tests on 61 crystals, our DFT code and VASP agreed within 0.05 eV on a centre and 1 point on a share nine times in ten, but another choice of orbitals often changes a share by 10 to 60% of itself, and typically moves a centre by 0.1 eV, or by 0.3 for an early metal's d and 0.7 for a metal's p."}, "notes": ["Our DFT code projects the states on free atoms' orbitals, made orthogonal by Löwdin's method, and our own script averages over energy, so counts and shares are approximate.", "A shell's centre is the mean energy of the middle 80% of its filled states, over all its element's atoms, and its marks are the means around their 10% and 90% points. Its count includes its share of the bonds, so a formally empty shell has one too.", "Energies are from the Fermi level, and states are counted down to −17 eV. A shell may have gaps between its marks, so its centre is a mean and needn't be a level. Weight in a distant band can pull a mark far out, and the centre too.", "Densities of states are of both spins, and are converged to about 5%, except beside narrow peaks and in dips. Those at the Fermi level are averaged over about 0.1 eV, so beside a steep edge they take in its tail.", "The rest of the states lies in shells that aren't named, such as most elements' outer s, or in no orbital, as between the atoms. Most metals' empty p shells aren't projected on, so their neighbours' counts and shares take in part of that weight.", "These states are calculated without spin–orbit coupling, which would split Ta 5d."], "values": {"filled_shells": {"Ta 5d": {"electrons_per_atom": 4.0, "centre_eV": -3.34, "lower_mark_eV": -8.0, "upper_mark_eV": -0.8}, "Ge 4s": {"electrons_per_atom": 1.3, "centre_eV": -10.3, "lower_mark_eV": -11.2, "upper_mark_eV": -6.4}, "Ge 4p": {"electrons_per_atom": 3.0, "centre_eV": -4.32, "lower_mark_eV": -6.8, "upper_mark_eV": -2.2}, "C 2p": {"electrons_per_atom": 3.3, "centre_eV": -5.01, "lower_mark_eV": -6.9, "upper_mark_eV": -3.0}}, "states_at_the_fermi_level_per_eV_per_atom": 0.36, "mean_states_per_eV_per_atom_in_ranges_from_the_fermi_level": {"−1.5 to 0 eV": 0.34, "−0.3 to 0 eV": 0.41, "0 to 0.3 eV": 0.34, "0 to 1.5 eV": 0.49}, "shares_at_the_fermi_level_percent": {"Ta 5d": 82, "Ge 4p": 6, "C 2p": 6, "the rest": 5}, "states_at_the_fermi_level_per_eV_per_atom_of_its_element": {"Ta 5d": 0.5, "Ge 4s": 0.009, "Ge 4p": 0.11, "C 2p": 0.11}}, "structure": {"cell": {"a": 3.32, "b": 10.577, "c": 8.274}, "sites": [["Ta", "4c", 0, 0.0516, 0.25], ["Ta", "8f", 0, 0.3659, 0.0533], ["Ge", "4c", 0, 0.7428, 0.25], ["C", "4a", 0, 0, 0]], "relaxed_in": "r²SCAN", "starting_structure": "a calculated one from the Open Quantum Materials Database"}, "ground_state": {"method": "r²SCAN", "program": "our DFT code", "energy_above_hull_meV_per_atom": 0, "magnetic_order": "none"}, "notes_on_the_results": {"notes": ["Within 1.5 eV of the Fermi level the density of states, per eV and atom and averaged over about 0.1 eV, is highest (0.65) at +1.25 eV. Within 1.5 eV of the Fermi level it is lowest (0.27) at −0.85 eV."]}, "run_times": {"this_property": ["Our DFT code, r²SCAN single point with density of states (10 atoms, 605 k-points, 3,528-point k-mesh for the density of states): 40 s on 16 vCPUs (AMD EPYC)."]}}